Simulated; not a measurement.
{"formula": "Li2AuSb", "space_group": "F-43m", "property": "optical response and colour of a metal", "method": {"name": "r²SCAN", "program": "dft", "known_error": "In our tests on 21 metals, its reflectance near 633 nm missed the measured one by 4 percentage points in the median, but by 19 to 28 in copper, TiN and AuAl₂, and in an earlier test by 38 in VN."}, "notes": ["The spectrum is that of independent particles, without local fields or spin–orbit coupling. The free electrons' damping isn't calculated, but taken as 0.1 eV. The transitions between bands are smeared by 0.1 eV, and their lifetimes, which would smooth peaks and dips, are left out.", "A reflectance is a flat surface's at normal incidence, and the colour is that of its mirror reflection in daylight. They and ε are means over polarisations. The film is free-standing and has that mean ε, and the sunlight is AM1.5G. The sphere is far smaller than the wavelength, and a value for a range is a mean over photon energy. The dip is the lowest clear local minimum from 390 to 750 nm, and its place is only rough.", "r²SCAN puts the filled d bands of Au too high, so any transitions from them begin too low, in a true metal by some tenths of an eV.", "The lowest plasmon is taken as the first energy at which ε₁ rises through zero with an ε₂ under 2, or under 5 if that zero is sharp. The strongest peak of energy loss can lie far higher. Over 8 eV ε₁ often grazes zero, so the plasmon can be many eV wide, and another zero could have counted. Its energy hasn't been tested against measurement."], "caution": "The crystal's structure or ground state is in some doubt; see the notes after the results.", "values": {"unscreened_plasma_energy_of_free_electrons_eV": 1.58, "lowest_plasmon_eV": 13.14, "interband_onset_eV": null, "reflectance_percent": {"450 nm": 41, "550 nm": 41, "633 nm": 41, "650 nm": 41}, "permittivity_at_633_nm": {"ε1": 9.1, "ε2": 13}, "dip_in_reflectance": {"wavelength_nm": 490, "reflectance_percent": 41}, "interband_ε2": {"0.5 eV": 24, "0.75 eV": 24, "1 eV": 19, "1.25 eV": 17, "1.5 eV": 16, "2 eV": 13, "3 eV": 14, "5 eV": 7.4}, "colour_CIELAB": {"L*": 70, "a*": 0, "b*": 0, "C*": 0}, "sunlight_absorbed_by_an_opaque_piece_percent": 56, "daylight_through_a_10_nm_film_percent": 32, "absorption_of_a_small_sphere_in_water_um2_per_um3": {"400 to 700 nm": 11, "700 to 1350 nm": 5.2}, "mean_interband_ε2_from_800_to_2500_nm": 20}, "structure": {"cell": {"a": 6.554}, "sites": [["Li", "4a", 0, 0, 0], ["Li", "4c", 0.25, 0.25, 0.25], ["Au", "4b", 0.5, 0.5, 0.5], ["Sb", "4d", 0.75, 0.75, 0.75]], "relaxed_in": "r²SCAN", "starting_structure": "a measured one from the Crystallography Open Database"}, "ground_state": {"method": "r²SCAN", "program": "dft", "energy_above_hull_meV_per_atom": 6, "magnetic_order": "none"}, "notes_on_the_results": {"notes": ["The mean ε₁ first rises through zero at 0.23 eV, but with an ε₂ of 28 that is too damped to count as a plasmon. The lowest zero that is sharp, or has little loss, is the plasmon at 13.14 eV.", "Up to 8 eV, the mean ε₂ of the transitions between bands has local peaks of 25 at 0.6 eV, 20 at 3.6 eV and 5.3 at 7.0 eV. It is already over 1 at 0.3 eV, the lowest energy that is looked at, so no onset is given. A clear window, in which it stays under 1 just above the plasmon, is looked for only where the plasmon lies under 5 eV.", "The absorption of a small sphere of it in water has no strong, clear peak between 0.5 and 5 eV, but rises to 63 μm² per μm³ by 5 eV. The sphere's plasmon needs ε₁ near −3.5 and a small ε₂.", "The remaining notes are on the crystal's structure and ground state.", "Its volume ends 5% larger than in the measured structure from which it began, which is beyond the usual error.", "Learned potentials relaxed some other structures of this formula and put them higher, and DFT didn't calculate them, so one may still be lower."]}, "run_times": {"this_property": ["r²SCAN single point with independent-particle optics (4 atoms, 1,024 k-points, 22 empty bands): 37 s on 4 vCPUs (AMD EPYC)."]}}